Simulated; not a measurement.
{"film": "MoSi2", "face": "tetragonal MoSi₂(112)", "precursor": "MoF5", "co_reactants": ["SiH3N(CH3)2"], "about": "A calculated cycle of thermal atomic layer deposition (ALD), in growth on one face of the film itself, so it says nothing of nucleation on another material. Its values are calculated, and use a measurement only where they say so. The precursor and the process may never have been tried, and volatility wasn't calculated. * marks an adsorbed species, (g) a gas and (s) a solid. Formulas show which atoms are joined, and no multiple bonds.", "caveat": "In rev-vdW-DF2's tests of this slab with Cl, CO and an adatom, a finer k-mesh than the energies' moved an energy of adsorption by up to 0.02 eV (1.8%), a wider cell (where the site was the same) by 0.03 eV (2.3%), and more held layers by 0.09 eV (7.4%), where the percentages are of those energies' mean size. Its outer atoms shift off their symmetric places, in patterns that lie within 0.02 eV a cell of one another. The film is taken to be this form of the crystal, though it may grow in another, or be amorphous.", "series": ["Thermal ALD on tetragonal MoSi₂(112) with SiH3N(CH3)2, in which the metal's precursor changes", "Thermal ALD on tetragonal MoSi₂(112) from MoF5, in which the co-reactant changes", "Thermal ALD from MoF5 and SiH3N(CH3)2, in which the film or its face changes"], "conditions": "MoF5 at 10 Pa for 2 s, then SiH3N(CH3)2 at 100 Pa for 10 s, each followed by 5 s in vacuum. Single MoF5 units are in equilibrium with larger molecules, which are taken to land as such units with no barrier.", "method": {"slab": "The slab was cut from the crystal at rev-vdW-DF2's lattice (a = 3.215, c = 7.867 Å), and is 8.3 Å thick, with its lowest 57% of atoms held and Si outermost. In rev-vdW-DF2 it had the lowest surface energy of 19 endings of 9 low-index faces that aren't polar, each in its smallest cell, at chemical potentials midway between those of the film's equilibria with its two neighbouring solids.", "dft": "Plane-wave PAW DFT in our DFT code. Each adsorbed fragment and each step was calculated alone on a slab about 11 to 14 Å wide. Learned potentials proposed poses and paths, and rev-vdW-DF2 gave the structures and the adsorbates' harmonic vibrations. r²SCAN+rVV10, optB88-vdW and RPBE are single points on those. optB88-vdW is close kin to rev-vdW-DF2, so their agreement shows little. RPBE has no dispersion, and can leave a molecule unbound on those structures, which acts as a false barrier to its landing, so its kinetics means little for bulky precursors.", "network": "The steps were listed by rule: the loss of each ligand, the scissions of small fragments, chosen transfers of H and of ligands, and the ways to volatile products. A step outside that list may be faster. A metal complex or silane that any of our cycles doses is taken only in the pose in which it lands, even where a step makes it on the face. Some have a form that is lower by 0.2 to about 2 eV, so such a step can be far too slow. A larger ligand breaks down only by the one or two routes that a rough search with the learned potential PET-MAD found easiest, and takes H in one order. That choice matters: for one Ru precursor, adding other cycles' carbon fragments cut the growth 7 to 600 times, and the precursor's own deposition thousands of times.", "rates": "Harmonic transition-state theory, on the adsorbates' own modes less a saddle's lowest, with those under 50 cm⁻¹ raised to that, and ideal gases with their full entropy. There's no tunnelling, and equivalent paths count once. Diffusion and a molecule's landing in its adsorbed state are assumed to have no barrier. An atom joins or leaves a solid, with no barrier, as a bare adatom. On a flat face a lone one usually lies well above the solid, so the last ligand may leave more easily at a real step or island. A metal atom can also do so with one of the face's O, as at a kink, and in a further run with one halogen. Either can give etching, which may or may not be real. Where DFT's layers of a compound film's own elements, or of Al or Zn, gather into islands, atoms also pass straight between those and the solids, which can speed etching as well as growth, though a step's values are a lone adatom's. Other atoms first have to leave theirs.", "simulation": "Our own mean-field rate equations, with 15 sites a nm² and nothing fitted to measurements, ran from the clean face for up to 100 cycles. Residues can go on building up for thousands, so even a growth that isn't marked as still changing may later fall, or stop. By-products never return, one with a metal, Si or B but no C or H leaves no faster than its vapour pressure in that functional allows (where it isn't also a reactant, and the calculated solids and 100 Pa of O2 can make it up; RPBE's is often many powers of ten above the others', and can give false etching), and the face keeps its structure. In a cycle, residues stay on top and block the face, and a solid that their chemical potentials favour is only noted. The precursor was also run by itself, on the steps that all its cycles on this face share, and once more with its metal's carbides, nitrides, oxides and phosphides free to grow and one atomic layer of the film within reach. Any carbon of its own can also become graphite, with no barrier, in a third such run, and in no other. In those three its own O, and its N except on a nitride, are crowded as its other fragments are. No other solid has a surface of its own, so the model can miss the growth of an oxide that ends a real window. The cycles ended sooner only where they repeated exactly, or were very slow to integrate. Any others are marked as still changing if their deposit varied by over 5% plus 0.005 atoms a nm² in the last 30, unless they swing. A swing's mean can depend on the time steps. The metal and each calculated compound of the film's two elements can grow, with no barrier to nucleation or to mixing, though a bare metal atom reaches a compound only through its pure solid, and one atomic layer of the earlier film can react in each cycle, or in the whole of a reactant's run by itself. Many windows rest on that depth. Si or B that nothing takes up stays adsorbed, so its dose limits itself by assumption. Bare foreign adatoms that are under 1e-20 a site name no solid, unless the face also holds islands of them, or bare carbon chains.", "crowding": "A fragment's binding weakens as in DFT's layers of it, or of one with the same two or more atoms other than H, and steeply beyond the densest, which a small cell can make too sharp for a large ligand. Any other, and NH3, is raised by the layer's spreading pressure times its van der Waals footprint, and if it's volatile by at most its binding. Any attraction in DFT's layers is left out, unless single atoms gather into islands. A gas with a calculated vapour pressure counts as volatile above 1e-4 Pa, a sharp switch that can itself start or stop the growth. Only this cycle's own layers lend their curves, so another cycle on this face may crowd the same fragment differently. A molecule that may lie on top of the layer takes almost no room, so one that evaporates slowly can pile up past a layer. A metal complex's saddle is raised as its reactants are, and any other by the mean of its two sides. There are no hydrogen bonds between unlike species, so NH3 and H2O are hindered too much. In 5678 of our rev-vdW-DF2 calculations of a fragment or a saddle in a layer of another, made after this rule was chosen, the mean rise was 0.52 eV, and 0.80 eV by this rule, whose mean error was 0.50 eV (77% of the rises' mean size). 40% of those layers were of O, CO, Cl or F, and 75% on pure metals. A full layer can jam, since a step's products need their whole size in it, which can give a false lack of growth. Growth can be very sensitive to those sizes: making one residue 7% smaller cut one cycle's a hundredfold, and giving fragments that differ only in H their own sizes, in place of one, moved some onsets by over 200 K, in several functionals alike. The model also assumes that H crowds only H, that bare metal atoms crowd only each other, that a co-reactant's own O, N, halogen, Si, B, Al or Zn species crowd only each other (but for O beside a halide or oxide precursor), and that all the rest crowd each other. In DFT's layers those groups do crowd each other. The assumption stands in for a real layer's defects and for reactions on top of it, so the groups' amounts can add up to more than a real face holds. One further run has a single group. Where a layer was calculated in two cells, and its lone fragment binds more strongly in the wider one than in the narrower, that gain is left out, as is any smaller repulsion."}, "checks_against_measurements": ["This model missed our pass mark against published processes (70% of each outcome right, and temperatures within 50 K, better than guessing their median and 75% in order). So did an earlier version, whose cases guided its changes. It ran at its own doses, on flat faces, and is fitted to no case, but wasn't built blind to any. Growth counted, self-limited or not, at any temperature that the paper tried, unless one foreign solid stayed favoured. The figures are rev-vdW-DF2's. Its new cases are too few for a pass. Of 6 processes that grew the metal, it grew it in 3, but all of those are just old cases with one more dose. In 6 that grew an oxide or a nitride, it grew no metal, but nothing else either. For 7 precursors, its temperatures of decomposition were a mean 219 K from the published ones (42% of the absolute temperature; +162 K with its sign), or 120 K (23%; +40 K) if their carbon can become graphite, against 85 K for guessing their median. Many of the published ones are only upper bounds, and one is disputed. On the old cases, which are no test of the changes, it grew the metal in 19 of the 24 that did (RPBE in 4, and rev-vdW-DF2 in 2 if every adsorbate crowds every other), and wrongly in 3 of the 11 that didn't. It was off by 78 K (16%; +58 K) in 18 lowest reported temperatures of growth, against 47 K for guessing, and by 267 K (50%; +255 K) in 8 of decomposition, or 126 K (24%; +37 K) with graphite, against 86 K. Temperatures outside 50 to 650 °C count as those ends, and without graphite 9 of the 15 precursors didn't decompose below 650 °C. Most of the processes that grew the metal burn the ligands of Ru, Rh or Ir, and none confirms the model's growth from a chloride, or of a silicide or an aluminide.", "Against the tabulated enthalpies of 26 whole reactions of 12 precursors (halides, carbonyls and RuO₄), for each molecule of precursor, the mean absolute error was 1.57 eV (47% of the mean size) in rev-vdW-DF2, 1.59 (47%) in r²SCAN+rVV10, 1.94 (57%) in optB88-vdW and 1.76 (52%) in RPBE. Every one was too far uphill in every method, so the methods' spread doesn't show this error. VASP repeated three of them in all but RPBE, and was a further 0.05 to 0.36 eV uphill (2% to 13% of the error). In rev-vdW-DF2, 93 differences between them of over 0.3 eV (5.1 on average) were 15% off, and 95% had the right sign. So rev-vdW-DF2 missed our pass mark (0.5 eV and 15%). For 3 that burn two precursors' ligands, the mean absolute error was 5.53 eV (8.9% of the mean size) in rev-vdW-DF2, 4.46 (7.1%) in r²SCAN+rVV10, 5.67 (9.1%) in optB88-vdW and 4.88 (7.8%) in RPBE. So rev-vdW-DF2 missed our pass mark (the same).", "Against 15 barriers of small molecules on Ru, Rh, Ir and NiAl, derived from measurements (three are those of functionals that match molecular beams, one of them RPBE), the mean absolute error was 0.41 eV (46% of the mean size) in rev-vdW-DF2, 0.50 (55%) in r²SCAN+rVV10, 0.35 (39%) in optB88-vdW and 0.16 (18%) in RPBE. On average rev-vdW-DF2 put the 7 from the gas 0.56 eV (77%) too low, the 5 splittings on the surface 0.29 eV (31%) too low and the 3 recombinations 0.28 eV (22%) too high. In rev-vdW-DF2, 29 differences between them of over 0.2 eV (0.87 on average) were 58% off, and 86% had the right sign. So rev-vdW-DF2 missed our pass mark (0.2 eV and 25%, with differences under 50% off and 85% right in sign). RPBE met it. Trends between faces are barely tested. No measured case had a halogen, a precursor or a large ligand, or was on Mo or a silicide.", "Against 9 binding energies of H, O and small molecules on Ru, Rh and Ir, derived from measurements, the mean absolute error was 0.33 eV (29% of the mean size) in rev-vdW-DF2, 0.49 (43%) in r²SCAN+rVV10, 0.33 (29%) in optB88-vdW and 0.29 (25%) in RPBE. In rev-vdW-DF2, all of them were too strong. RPBE's error is mostly that of NH₃ and two alkanes, which it binds too weakly or not at all. In rev-vdW-DF2, 7 differences between them of over 0.2 eV (0.61 on average) were 25% off, and 100% had the right sign. So rev-vdW-DF2 missed our pass mark (0.2 eV and 25%, with differences under 50% off and 85% right in sign). Trends between faces are barely tested. No measured case had a halogen, a precursor or a large ligand, or was on Mo or a compound."], "this_network": {"fragments": 73, "steps": {"with a saddle": 110, "with no saddle on their lowest proposed path": 4, "with an estimated top": 2, "dropped, since a fragment of theirs falls apart by itself": 1}, "layers": 17}, "how_steps_are_given": "All are for the bare face, and count from reactants that lie apart, so crowding changes them. A rate is the constant times each reactant's coverage, and a landing's is for one site at its dose's pressure. The lists of fastest steps rank only scissions, chosen transfers and desorption, and not additions or most other reverse steps, which may be faster.", "cycle": {"simulation": "rev-vdW-DF2's at 50 °C", "its last cycle's balance for each Mo atom, to two figures, without traces but with side reactions, which an endless supply of gas can make huge": "1.1 [MoF5]2(g) + 3.8 MoF5(g) → Mo(s) + 5 MoF6(g)", "doubt": "For its gases to leave at 50 °C, the model's crowding has to weaken their binding: MoF6's by at least 1.4 eV. On a real face they may stay, or react in another way.", "route": "One closed route along that cycle's net flows, for one unit of Mo. Others run beside it, so its net reaction needn't be the balance. On balance this route takes up no SiH3N(CH3)2.", "net": {"reaction": "3 [MoF5]2(g) → Mo(s) + 5 MoF6(g)", "electronic energy, and free energy at 200, 300 and 400 °C with each gas at 1 bar, in eV": {"rev-vdW-DF2": [-0.24, -1.09, -1.23, -1.37], "r²SCAN+rVV10": [1.46, 0.62, 0.47, 0.33], "optB88-vdW": [0.3, -0.54, -0.69, -0.83], "RPBE": [-0.28, -1.12, -1.27, -1.41]}, "by_other_methods": {"about": "Enthalpy at 298 K, partly from measurement. The gases and the solid's free atoms are in each method, in Gaussians, with rev-vdW-DF2's vibrations. The atoms condense by their elements' measured enthalpies of sublimation (CRC Handbook, 2000), and a compound forms from its elements in rev-vdW-DF2. It has no spin–orbit coupling, whose lowering of a heavy atom would put deposition further downhill. No rate or simulation uses it. Against the tabulated enthalpies of 12 reductions of gaseous halides and oxides by H₂, the mean absolute error was 0.46 eV (20% of the mean size) in ωB97M-V, 0.55 (23%) in ωB97M(2) and 0.35 (15%) in CCSD(T). So ωB97M-V missed our pass mark (0.5 eV and 15%). On the 26 reactions by which the slabs' methods were checked, the mean absolute error was 0.72 eV (21% of the mean size) in ωB97M-V, 0.85 (25%) in ωB97M(2) and 0.32 (9.4%) in CCSD(T). On the 3 that burn ligands, the mean absolute error was 1.68 eV (2.7% of the mean size) in ωB97M-V, 1.68 (2.7%) in ωB97M(2) and 0.32 (2.1%) in CCSD(T) (on the 1 that gave a value). No scored case had Rh or Ir.", "enthalpy_at_25_°C_eV": {"CCSD(T)": 2.92, "ωB97M-V": 3.06, "ωB97M(2)": 2.49}}}, "doses": [{"dose": "MoF5", "sum": "3 [MoF5]2(g) → Mo(s) + 5 MoF6(g)", "steps": [{"step": "[MoF5]2(g) → 2 MoF5*", "times": "3", "rev-vdW-DF2": [-4.43, 0.0, 0.2, -1.7, -3.0], "r²SCAN+rVV10": [-5.47, 0.0, 2.9, 0.8, -0.9], "optB88-vdW": [-4.58, 0.0, 1.1, -0.9, -2.3], "RPBE": [-3.0, 0.0, -6.3, -7.0, -7.5]}, {"step": "MoF5* → MoF4* + F*", "note": "In DFT further bonds parted beyond its top.", "rev-vdW-DF2": [-0.96, 0.16, 10.9, 11.2, 11.4], "r²SCAN+rVV10": [-0.97, 0.27, 9.8, 10.3, 10.6], "optB88-vdW": [-0.94, 0.16, 10.9, 11.2, 11.4], "RPBE": [-1.08, 0.19, 10.5, 10.9, 11.1], "bonds_at_the_saddle": "Mo–F 2.96 Å", "log10_prefactor": 12.6}, {"step": "MoF4* → MoF3* + F*", "rev-vdW-DF2": [-1.14, 0.09, 11.4, 11.6, 11.7], "r²SCAN+rVV10": [-0.86, 0.23, 9.9, 10.3, 10.6], "optB88-vdW": [-1.03, 0.1, 11.3, 11.5, 11.6], "RPBE": [-1.03, 0.24, 9.8, 10.3, 10.6], "bonds_at_the_saddle": "Mo–F 2.27 Å", "log10_prefactor": 12.3}, {"step": "MoF3* → MoF2* + F*", "note": "In DFT further bonds parted beyond its top.", "rev-vdW-DF2": [-0.35, 0.06, 12.3, 12.5, 12.5], "r²SCAN+rVV10": [-0.31, 0.1, 12.0, 12.1, 12.3], "optB88-vdW": [-0.5, 0.04, 12.5, 12.6, 12.7], "RPBE": [-0.39, 0.02, 12.8, 12.8, 12.8], "bonds_at_the_saddle": "Mo–F 2.65 Å", "log10_prefactor": 13.0}, {"step": "MoF2* → MoF* + F*", "note": "Its lowest proposed path had no saddle. Any further barrier is the height of a pose on that path over the lowest one.", "rev-vdW-DF2": [-2.16, 0.0, 13.0, 13.1, 13.1], "r²SCAN+rVV10": [-2.35, 0.0, 13.0, 13.1, 13.1], "optB88-vdW": [-2.0, 0.0, 13.0, 13.1, 13.1], "RPBE": [-2.42, 0.0, 13.0, 13.1, 13.1], "log10_prefactor": 13.1}, {"step": "MoF* → Mo* + F*", "rev-vdW-DF2": [0.08, 0.64, 5.5, 6.7, 7.5], "r²SCAN+rVV10": [0.02, 0.63, 5.7, 6.8, 7.6], "optB88-vdW": [0.08, 0.65, 5.4, 6.6, 7.4], "RPBE": [0.11, 0.72, 4.7, 6.0, 6.9], "bonds_at_the_saddle": "Mo–F 2.05 Å", "log10_prefactor": 12.3}, {"step": "MoF5* + F* → MoF6*", "times": "5", "rev-vdW-DF2": [1.19, -2.5, 0.3, 2.4], "r²SCAN+rVV10": [1.44, 1.87, -6.2, -2.7, -0.2], "optB88-vdW": [1.14, 1.49, -2.1, 0.6, 2.6], "RPBE": [0.88, 1.28, 0.1, 2.5, 4.2], "bonds_at_the_saddle": "Mo–F 3.31 Å", "log10_prefactor": 13.8}, {"step": "MoF6* → MoF6(g)", "times": "5", "rev-vdW-DF2": [2.46, 2.46, -10.7, -6.3, -3.2], "r²SCAN+rVV10": [3.16, 3.16, -18.1, -12.4, -8.4], "optB88-vdW": [2.69, 2.69, -13.1, -8.3, -4.9], "RPBE": [1.92, 1.92, -4.9, -1.5, 0.8], "log10_prefactor": 15.3}, {"step": "Mo* → Mo(s)", "reaction_energy_eV": {"rev-vdW-DF2": -0.7, "r²SCAN+rVV10": -0.64, "optB88-vdW": -0.71, "RPBE": -0.48}}]}]}, "competing_reactions": {"fastest_steps_of_each_reactant_and_ligand": {"MoF5*": [{"step": "MoF5* → MoF4* + F*", "values": "as above"}, {"step": "MoF5* + Si* → MoF4* + SiF*", "note": "In DFT further bonds parted beyond its top.", "rev-vdW-DF2": [-0.33, 7.4, 8.5, 9.2], "r²SCAN+rVV10": [-0.37, 0.97, 3.0, 4.8, 6.1], "optB88-vdW": [-0.29, 0.57, 7.3, 8.3, 9.1], "RPBE": [-0.42, 0.65, 6.4, 7.6, 8.5], "bonds_at_the_saddle": "Mo–F 2.06 Å, F–Si 2.10 Å", "log10_prefactor": 13.3}, {"step": "MoF5* + SiH3* → MoF4* + SiH3F*", "note": "Its lowest proposed path had no saddle. Any further barrier is the height of a pose on that path over the lowest one. In DFT further bonds parted beyond its top.", "rev-vdW-DF2": [0.16, 0.47, 6.8, 7.6, 8.2], "r²SCAN+rVV10": [0.3, 0.84, 2.8, 4.3, 5.4], "optB88-vdW": [0.18, 0.62, 5.1, 6.3, 7.0], "RPBE": [0.08, 0.67, 4.6, 5.8, 6.7], "log10_prefactor": 11.7}, {"step": "MoF5* → MoF5(g)", "rev-vdW-DF2": [2.75, 2.75, -10.2, -5.3, -1.9], "r²SCAN+rVV10": [3.41, 3.41, -17.3, -11.1, -6.8], "optB88-vdW": [2.87, 2.87, -11.5, -6.4, -2.8], "RPBE": [1.73, 1.73, 0.6, 3.7, 5.8], "log10_prefactor": 18.9}], "SiH3N(CH3)2*": [{"step": "SiH3N(CH3)2* → N(CH3)2* + SiH3*", "rev-vdW-DF2": [-0.49, 0.44, 8.1, 8.9, 9.4], "r²SCAN+rVV10": [-0.54, 0.5, 7.5, 8.3, 8.9], "optB88-vdW": [-0.54, 0.47, 7.8, 8.6, 9.1], "RPBE": [-0.9, 0.41, 8.4, 9.1, 9.6], "bonds_at_the_saddle": "N–Si 2.39 Å", "log10_prefactor": 12.8}, {"step": "SiH3N(CH3)2* → SiH2N(CH3)2* + H*", "rev-vdW-DF2": [-0.98, 0.41, 8.1, 8.7, 9.2], "r²SCAN+rVV10": [-1.13, 0.48, 7.4, 8.1, 8.6], "optB88-vdW": [-0.9, 0.47, 7.5, 8.2, 8.7], "RPBE": [-0.94, 0.45, 7.7, 8.4, 8.9], "bonds_at_the_saddle": "Si–H 1.68 Å", "log10_prefactor": 12.3}, {"step": "SiH3N(CH3)2* → SiH3N(CH3)2(g)", "rev-vdW-DF2": [1.28, 1.28, 5.3, 7.4, 8.9], "r²SCAN+rVV10": [1.38, 1.38, 4.2, 6.6, 8.2], "optB88-vdW": [1.3, 1.3, 5.0, 7.2, 8.7], "RPBE": [0.22, 0.22, 13.0, 13.1, 13.1], "log10_prefactor": 18.7}]}, "the_precursor_alone": {"about": "One dose and purge of the precursor on the clean face at 400 °C, in rev-vdW-DF2's simulation.", "gases_given_off_less_taken_up_per_nm2": {"MoF5(g)": -7600, "MoF6(g)": 3900, "MoF4(g)": 3600, "SiF4(g)": 7.9, "MoF3(g)": 0.17}, "left_on_each_nm2": {"F*": 13}, "one_of_its_routes": "MoF5(g) → 1/2 MoF6(g) + 1/2 MoF4(g)", "steps": [{"step": "MoF5(g) → MoF5*", "rev-vdW-DF2": [-2.75, 0.0, 3.8, 3.7, 3.7], "r²SCAN+rVV10": [-3.41, 0.0, 3.6, 3.7, 3.7], "optB88-vdW": [-2.87, 0.0, 3.8, 3.7, 3.7], "RPBE": [-1.73, 0.0, 3.8, 3.7, 3.7]}, {"step": "MoF5* → MoF4* + F*", "times": "1/2", "values": "as above"}, {"step": "MoF5* + F* → MoF6*", "times": "1/2", "values": "as above"}, {"step": "MoF6* → MoF6(g)", "times": "1/2", "values": "as above"}, {"step": "MoF4* → MoF4(g)", "times": "1/2", "rev-vdW-DF2": [2.98, 2.98, -12.3, -7.0, -3.2], "r²SCAN+rVV10": [3.36, 3.36, -16.3, -10.3, -6.1], "optB88-vdW": [3.02, 3.02, -12.7, -7.3, -3.5], "RPBE": [1.91, 1.91, -0.9, 2.4, 4.8], "log10_prefactor": 19.2}]}, "by_thermodynamics": {"MoF5": {"reaction": "1.321 MoSi2(s) + MoF5(g) → 0.4643 Mo5Si3(s) + 5/4 SiF4(g)", "electronic energy, and free energy at 200, 300 and 400 °C with each gas at 1 bar, in eV": {"rev-vdW-DF2": [-5.12, -5.05, -5.04, -5.03], "r²SCAN+rVV10": [-5.42, -5.34, -5.33, -5.32], "optB88-vdW": [-5.24, -5.17, -5.16, -5.15], "RPBE": [-4.7, -4.63, -4.62, -4.61]}}, "SiH3N(CH3)2": {"reaction": "SiH3N(CH3)2(g) → 1/4 Si3N4(s) + 1/4 SiC(s) + H2(g) + 7/4 CH4(g)", "electronic energy, and free energy at 200, 300 and 400 °C with each gas at 1 bar, in eV": {"rev-vdW-DF2": [-2.97, -3.84, -4.0, -4.16], "r²SCAN+rVV10": [-3.24, -4.11, -4.27, -4.43], "optB88-vdW": [-3.0, -3.87, -4.04, -4.19], "RPBE": [-2.63, -3.5, -3.66, -3.82]}}}, "decomposition_in_the_gas": {"method": "Single points in Gaussian bases in our DFT code, on PBE0-D3(BJ) structures, for the single steps that a search with the learned potential OrbMol-v2 found likeliest. Saddles have transition-state theory's rates, and bonds that break without one a ceiling, from rejoining at every collision. The rates are for 10 Pa of the vapour in 100 Pa of N2, and are forward ones alone, so less is lost where the products rejoin. Surfaces, chains and routes of several steps aren't counted, and can be far faster. Against 5 measured rates of silanes' and aluminium alkyls' eliminations at high pressure, the rates were off by a mean factor of 18.1 in ωB97M-V, 19.8 in PBE0-D3(BJ) and 86.0 in r²SCAN-D4. As free-energy barriers, in ωB97M-V, 8 differences between them of over 0.2 eV (0.68 on average) were 29% off, and 100% had the right sign. So ωB97M-V missed our pass mark (tenfold, with differences under 50% off and 85% right in sign). No transition metal's rate was checked, nor the slowing at low pressure. These rates aren't in the simulation.", "MoF5": {"fastest_at_400_°C": "MoF5 → MoF4 + F", "log10 of a ceiling on the calculated channels' forward rate per second at 200, 300 and 400 °C": {"ωB97M-V": [-25.5, -18.1, -12.9], "PBE0-D3(BJ)": [-25.1, -17.8, -12.7], "r²SCAN-D4": [-29.7, -21.5, -15.8], "ωB97M(2)": [-26.7, -18.9, -13.6], "CCSD(T)": [-25.3, -17.9, -12.8]}, "notes_on_the_results": {"doubts": ["The splitting of Mo2F10 or Mo3F15 isn't counted as decomposition. In ωB97M-V, 0.483% of the formula units in 10 Pa are single MoF5 at 100 °C, and 100% at 400 °C. The total lacks their reactions with each other, and the oligomers' own channels."]}}, "SiH3N(CH3)2": {"fastest_at_400_°C": "SiH3N(CH3)2 → SiHN(CH3)2 + H2", "log10 of the calculated channels' forward rate per second at 200, 300 and 400 °C": {"ωB97M-V": [-14.8, -9.8, -6.3], "PBE0-D3(BJ)": [-13.4, -8.7, -5.3], "r²SCAN-D4": [-12.9, -8.3, -4.9], "ωB97M(2)": [-15.8, -10.6, -7.0], "CCSD(T)": [-15.0, -10.0, -6.5]}}}}, "simulated_growth": {"about": "Simulated every 25 °C. Growth is the metal's atoms a nm² in the last cycle, and counts from 0.15. It's unlimited, as in chemical vapour deposition, if it's over 30 or if a dose of the precursor by itself still deposits over a quarter as much after 200 to 1,900 s of it, on the shared steps, which lack any traps or routes that this cycle's add. That deposit may then still be changing, by tenfold or more. What one reactant deposits otherwise is named at about that share, and etching is a net loss of the metal. Such rates assume an endless supply of gas. Self-limited growth needn't be saturated, since the cycle may clear the residues that stop a reactant by itself. A window is where growth is self-limited, the metal's share of the deposit is within 9 at.% of the film's, the precursor doesn't go on depositing with its residues, and no foreign solid is named. One is named only if it's favoured at the end of every dose (in unlimited growth, of the precursor's), among the elements and the incomplete set of compounds, nearly all binary, that were calculated. The face also has to hold over one atom a nm² of each of its foreign elements, even if only in whole ligands, so a solid may be favoured within a window too. Of several, the one that gains most for each of its atoms is named, though another may be more stable. All four functionals put every checked deposition from a halide, a carbonyl or RuO4 too far uphill, by about half of its enthalpy's mean size, so a lack of growth, or etching, may be false even where they agree.", "doubt": "Any metal from the precursor by itself grows at this compound face's rates, though it would soon cover the face, so such growth may be false. That rate is an upper bound, and the pressure can be several powers of ten off, so any etching, onset or end of growth there is unsure. Growth counts as self-limited at 525 to 650 °C in rev-vdW-DF2; 275 to 650 °C in r²SCAN+rVV10; 325 to 650 °C in optB88-vdW, though it's unlimited at a lower temperature. Only thresholds tell the two apart, so it may still rise in step with the dose. Near or below the simulated amounts of F* and Si*, DFT's layers rebuild the face or react, so their saturation is unsure, and a real face may go on reacting.", "rev-vdW-DF2": {"°C": [100, 150, 200, 250, 350, 400], "Mo in a cycle": [3200, 2000, 670, 280, 62], "Si in a cycle": [0, 1400, 550, 120], "Mo from the precursor alone": [3100, 2000, 660, 260, 58]}, "r²SCAN+rVV10": {"outcomes": {"50 to 100 °C": "no growth of MoSi2", "125 to 225 °C": "unlimited growth, off the film's composition", "250 °C": "unlimited growth; a dose converts or removes nearly all of the main solid within reach, so the amounts may depend on that assumed depth", "300 to 650 °C": "self-limited growth; a dose converts or removes nearly all of the main solid within reach, so the amounts may depend on that assumed depth"}, "°C": [100, 150, 200, 250, 350, 400], "Mo in a cycle": [0.072, 1.7, 12, 6.0, 6.0, 6.4], "Si in a cycle": [0, 0.03, 12, 12, 13], "Mo from the precursor alone": [0.072, 1.7, 11, 13, 0, 0, 0], "at_100_°C_where_the_cycles_give_no_growth": {"left_on_each_nm2": {"F*": 17, "H*": 9.7, "SiF2N(CH3)2*": 2.0, "SiH2N(CH3)2*": 0.99}, "most_limiting_step": "MoF6* → MoF6(g), in the dose and purge of MoF5. Its barrier on the bare face is 3.16 eV. Made ten times faster both ways, it raises the growth a few cycles later from 0.072 to 0.55, the most of 9 tried that pile up no residue. Over the last 20 of 200 more cycles the mean growth is 0.55 with that haste, and 0.072 without."}}, "optB88-vdW": {"outcomes": {"50 to 250 °C": "unlimited growth, off the film's composition", "275 to 300 °C": "unlimited growth, with solid Si3N4 favoured; a dose converts or removes nearly all of the main solid within reach, so the amounts may depend on that assumed depth", "375 to 650 °C": "self-limited growth; a dose converts or removes nearly all of the main solid within reach, so the amounts may depend on that assumed depth"}, "°C": [100, 150, 200, 250, 350, 400], "Mo in a cycle": [160, 750, 640, 310, 7.7, 7.1, 11], "Si in a cycle": [0, 14, 22], "Mo from the precursor alone": [160, 760, 640, 310, 2.2, 0.59, 0.44]}, "RPBE": {"outcomes": {"50 to 375 °C": "no growth of MoSi2", "400 to 525 °C": "etching", "550 to 650 °C": "etching; a dose converts or removes nearly all of the main solid within reach, so the amounts may depend on that assumed depth"}, "°C": [100, 150, 200, 250, 350, 400], "Mo in a cycle": [0, 0, 0, 0, 0, -0.024, -0.29], "Si in a cycle": [0, 0, -0.026, -0.0058, 0, -0.049, -0.59], "Mo from the precursor alone": [0, 0, 0, 0, 0, -0.01, "etches all within reach"], "still_changing_in_the_last_cycle": "75 and 250 °C", "where_the_film_loses_almost_only_Si,_which_can't_last": "200 to 225 °C", "at_375_°C_where_the_cycles_give_no_growth": {"left_on_each_nm2": {"F*": 7.7, "MoF*": 0.29, "H*": 0.25}}}, "rev-vdW-DF2, if every adsorbate crowds every other": {"50 to 600 °C": "unlimited growth, off the film's composition", "625 °C": "etching", "650 °C": "etching; a dose converts or removes nearly all of the main solid within reach, so the amounts may depend on that assumed depth"}, "rev-vdW-DF2, if a metal atom can join or leave the film with one halogen, as at a kink": {"50 to 250 °C": "unlimited growth, off the film's composition", "275 to 400 °C": "unlimited growth", "425 to 450 °C": "unlimited growth, with solid C favoured; a dose converts or removes nearly all of the main solid within reach, so the amounts may depend on that assumed depth", "475 to 500 °C": "unlimited growth; a dose converts or removes nearly all of the main solid within reach, so the amounts may depend on that assumed depth", "525 to 650 °C": "self-limited growth; a dose converts or removes nearly all of the main solid within reach, so the amounts may depend on that assumed depth"}}, "one_simulated_cycle": {"about": "Cycle 100 of rev-vdW-DF2's simulation at 50 °C, on each nm². Only the largest amounts are given.", "doses": [{"dose": "MoF5", "gases_given_off_less_taken_up": {"MoF6(g)": 160, "MoF5(g)": -120, "[MoF5]2(g)": -35, "[MoF5]3(g)": -0.32, "SiF3N(CH3)2(g)": 0.05, "H2(g)": 0.0062}, "left_after_its_purge": {"F*": 12, "H*": 9.8, "SiH2N(CH3)2*": 3.1}, "change_in_solids": {"Mo(s)": 32}}, {"dose": "SiH3N(CH3)2", "gases_given_off_less_taken_up": {"H2(g)": 0.069, "SiH3N(CH3)2(g)": -0.051}, "left_after_its_purge": {"F*": 12, "H*": 9.8, "SiH2N(CH3)2*": 3.1, "SiF3*": 0.07, "N(CH3)2*": 0.052}, "change_in_solids": {}}]}, "simulated_window_up_to_400_°C": {"rev-vdW-DF2": "none", "r²SCAN+rVV10": "275 to 400 °C", "optB88-vdW": "375 to 400 °C", "RPBE": "none", "agreement": "The functionals disagree on whether there is one.", "rev-vdW-DF2, if every adsorbate crowds every other": "none", "rev-vdW-DF2, if a metal atom can join or leave the film with one halogen, as at a kink": "none", "self-limited growth, without the window's other conditions": {"rev-vdW-DF2": "none", "r²SCAN+rVV10": "275 to 400 °C", "optB88-vdW": "325 to 400 °C", "RPBE": "none"}}}